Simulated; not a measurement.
{"material": "CuBi with Pt on 1 of 12 Cu sites and Al on 1 of 12 Bi sites", "family": "alloyed compounds of solder joints and wire bonds", "design": {"compound": "CuBi", "pad_additive": "Pt", "pad_percent": 10, "solder_additive": "Al", "solder_percent": 10}, "formula": "Cu11PtBi11Al", "started_from": "a measured structure of the plain compound (Clarke et al., Chemistry of Materials, 2017; Crystallography Open Database 4002817)", "space_group_of_that_start": "Pmma", "method": "r²SCAN, at 0 K, with the cell and atoms relaxed and without spin–orbit coupling", "check_against_measurements": {"summary": "For plain compounds the change of volume passed its check against diffraction, where differences between two missed by 1.6 percentage points (root mean square, 106 crystals), or 2.1 for those of Fe and Co (19). So did an additive's effect on it in alloys without Fe or Co, missing by 0.8 in 10 series. The heat was compared with calorimetry on 52 crystals, and on 11 additions, whose effects it missed by 3.7 kJ for each mole of atoms, against a bar of 2.5, and the energy above rivals is unchecked.", "properties": {"change of volume": {"bar": "missed, with an error in an additive's effect of 1.01 percentage points in alloys with Fe or Co, the only ones that missed, against a bar of 1 and 1.7 for predicting no change", "least_change_taken_as_resolved": "2.2 percentage points"}, "heat of reaction": {"bar": "missed, with an error in a change of 11 kJ for each mole of atoms, against a bar of 8 and 27 for predicting no change", "least_change_taken_as_resolved": "11.1 kJ/mol of atoms"}}}, "warnings": "The compound is in the lowest of the ordered structures that were tried, which isn't always the one that is known, and it may form only when hot or under pressure. Most measured compounds of Cu, Ni, Fe and Co give out more heat than is calculated, so a positive heat needn't mean that one doesn't form. The rivals are the elements and a list of binary compounds, calculated in the same way, with no solid solutions or ternary compounds. Phonons aren't tested.", "volume_change_on_forming_from_the_solid_elements_percent": -4.87, "heat_of_formation_kJ_per_mole_of_atoms": 4.89, "energy_above_its_rivals_kJ_per_mole_of_atoms": 13.81, "rivals_lowest_mixture_by_shares_of_the_atoms": {"Cu": 0.458, "Bi": 0.458, "PtAl": 0.083}, "largest_move_of_an_atom_on_relaxing_angstrom": 0.7, "largest_strain_of_the_cells_shape_percent": 4.4, "passes_the_test_of_stability": false, "test_of_stability": "On relaxing, no atom moves by over 0.6 Å and the cell's shape strains by at most 12%. The crystal also lies at most 5 kJ for each mole of atoms above its rivals, or, if the compound without additives already lies above its own rivals, at most 5 kJ more than that.", "volume_cubic_angstrom_per_atom": 22.296, "density_g_per_cm3": 9.992, "structure_before_relaxing": {"cell_angstrom": [[6.7953, 0.0, 0.0], [2.7136, 8.6503, 0.0], [1.3456, 3.8413, 9.2157]], "symbols": ["Cu", "Cu", "Cu", "Cu", "Bi", "Bi", "Bi", "Bi", "Cu", "Cu", "Cu", "Cu", "Bi", "Bi", "Bi", "Bi", "Cu", "Cu", "Cu", "Pt", "Bi", "Bi", "Al", "Bi"], "fractional_positions": [[0.0, 0.0, 0.0], [0.33333, 0.0, 0.83333], [0.36053, 0.9184, 0.11053], [0.9728, 0.0816, 0.2228], [0.2729, 0.6813, 0.0229], [0.7271, 0.3187, 0.9771], [0.58023, 0.2593, 0.33023], [0.7531, 0.7407, 0.0031], [0.33333, 0.0, 0.33333], [0.66667, 0.0, 0.16667], [0.69387, 0.9184, 0.44387], [0.30613, 0.0816, 0.55613], [0.60623, 0.6813, 0.35623], [0.06043, 0.3187, 0.31043], [0.91357, 0.2593, 0.66357], [0.08643, 0.7407, 0.33643], [0.66667, 0.0, 0.66667], [0.0, 0.0, 0.5], [0.0272, 0.9184, 0.7772], [0.63947, 0.0816, 0.88947], [0.93957, 0.6813, 0.68957], [0.39377, 0.3187, 0.64377], [0.2469, 0.2593, 0.9969], [0.41977, 0.7407, 0.66977]]}, "structure_after_relaxing": {"cell_angstrom": [[6.6391, 0.1047, 0.0838], [2.7835, 8.8853, -0.2151], [1.4883, 3.6811, 9.0316]], "symbols": ["Cu", "Cu", "Cu", "Cu", "Bi", "Bi", "Bi", "Bi", "Cu", "Cu", "Cu", "Cu", "Bi", "Bi", "Bi", "Bi", "Cu", "Cu", "Cu", "Pt", "Bi", "Bi", "Al", "Bi"], "fractional_positions": [[0.00298, -0.00767, 0.00649], [0.33502, -0.00801, 0.83898], [0.36442, 0.88981, 0.12659], [0.98537, 0.05924, 0.23094], [0.27099, 0.69187, 0.00726], [0.77569, 0.30735, 0.98162], [0.59663, 0.25264, 0.34189], [0.75301, 0.76666, -0.0133], [0.33976, -0.01558, 0.34434], [0.66431, -0.00304, 0.17713], [0.70381, 0.92945, 0.44138], [0.29843, 0.09035, 0.55852], [0.61146, 0.68416, 0.35727], [0.10736, 0.30074, 0.27535], [0.87129, 0.26548, 0.64979], [0.07408, 0.73544, 0.3287], [0.6597, 0.01928, 0.66053], [-0.00614, 0.02428, 0.49637], [0.02268, 0.94258, 0.76959], [0.60793, 0.10877, 0.90007], [0.94311, 0.70801, 0.67907], [0.34633, 0.31614, 0.66415], [0.25051, 0.17763, 1.02322], [0.42111, 0.76439, 0.65414]]}, "additives_sites": "One ordered arrangement, the lowest that the learned potential PET-MAD found on relaxing candidates. It also gave the starting volume.", "run_times": ["search of arrangements with the learned potential PET-MAD (24 atoms): 79 s on 16 vCPUs (AMD EPYC).", "r²SCAN relaxation of the cell (24 atoms): 2,972 s on 16 vCPUs (Intel Xeon).", "r²SCAN relaxation of the cell (24 atoms): 1,036 s on 60 vCPUs (AMD EPYC).", "r²SCAN bands in the DFT code (24 atoms): 70 s on 60 vCPUs (AMD EPYC)."]}